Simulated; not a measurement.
{"material": "amorphous Be₁O₀.₆₁N₀.₂₆ on monolayer WSe₂", "family": "amorphous insulators on monolayer channels", "design": {"channel": "WSe2", "host": "Be", "guest": null, "share": 0.1, "nitrogen": 0.3}, "what": "one periodic stack of amorphous Be₁O₀.₆₁N₀.₂₆ and monolayer WSe₂, with two interfaces", "formula": "Be103W12H8N28O65Se24", "method": "A stack is periodic, with one perfect trigonal prismatic sheet of 12 formula units between the two faces of a film of the insulator. The film was melted and quenched alone by the learned potential PET-MAD, with every mass set to 25 u, and four hydrogens on each face, which extra anions balance (two H₂O in an oxide). Restraints kept it within 21 Å, the anions apart, and each hydrogen on an anion near its face. That potential, with D3's dispersion, laid the sheet on the film and set the stack's height. Then r²SCAN+rVV10 relaxed its atoms for up to about eight steps at Γ, and r²SCAN at one other k-point lined up the sheet and the film's middle by the potentials at their atoms. The insulator's edges are medians over 6 cells of the glass alone, which PET-MAD quenched and r²SCAN relaxed. They are from PBE0 with 1/ε∞ of exact exchange, in one snapshot of PET-MAD's zero-point and 300 K vibrations. The sheet is cut from the 2H crystal, as r²SCAN+rVV10 relaxes that. Its edges are the free sheet's in HSE06, each moved as spin–orbit coupling moves r²SCAN's. The code is our DFT code, but for the crystal, the spin–orbit shifts and the glass's ε∞, which are VASP's.", "check_against_measurements": {"summary": "This method failed its check, against 20 barriers for holes by photoemission on MoS₂ and WS₂ of one or more layers. A change of insulator was 1.31 eV off (root mean square), where 0.5 was allowed and predicting no change gives 1.28. The values were 1.0 eV off, and the worst, one each of TiO₂ and ZnO, 2.5 eV. Three changes of channel on silica were 0.95 eV off, against 0.57. Six conduction edges by internal photoemission were from 0.4 eV too low to 1.4 eV too high. These figures are from before hydrogen was tethered to the anions in the melt. The channel's gap, which the barrier for electrons subtracts, is unchecked, as are the density, the permittivity and the bonds.", "properties": {}}, "caveats": ["The barriers rest on the dipoles of the film's faces, which the potential and the assumed amount of hydrogen set, and the standard errors leave that out. The potential feels no long-range field, and nothing keeps a film unpolarised. So a stack's barriers are for the film's middle, between faces whose own can differ by 2 eV. An insulator that is grown on a sheet may meet it quite differently, and its screening of the sheet's gap isn't included.", "A stack has a gap if r²SCAN gives it over 0.3 eV at its one k-point. The others are averaged in, and the mean is unsound if they are the majority.", "By our own rule, a cell is partly crystallised if its cations' strongest Bragg peak is over half a perfect crystal's. Glassy ones have 0.15 to 0.4 of it, and some lie between.", "The hybrid's gaps of these glasses can miss those of real films by about 2 eV either way. Silica's is 9.9 eV against a measured 8.9 (Afanas'ev and Stesmans, 2000).", "The quick quench leaves defects in some films, such as molecules of water, or silicon with under four anions."], "this_stack": {"electron_barrier_ev": 2.51, "hole_barrier_ev": 2.313, "r2scan_gap_at_one_k_point_ev": 2.26}, "mean_of_all_stacks": {"electron_barrier_ev": 3.007, "hole_barrier_ev": 1.815, "percent_with_a_gap": 100.0}, "partly_crystallised": false, "strongest_bragg_peak_of_the_cations": 0.117, "closest_pair_across_without_hydrogen": {"atoms": "Se–O", "angstrom": 2.91}, "hydrogens_on_no_anion": 0, "oxygens_with_two_or_more_hydrogens": 0, "quench_ps": 15.3, "structure_from_learned_potential": {"lattice_angstrom": [[11.424, 0.0, 0.0], [-5.712, 9.894, 0.0], [0.0, 0.0, 24.093]], "sites_fractional": [["W", 0.1723, 0.687, 0.062], ["Se", 0.8397, 0.3532, 0.9927], ["Se", 0.8403, 0.3528, 0.1314], ["W", 0.3387, 0.0196, 0.0627], ["Se", 0.0051, 0.6847, 0.9928], ["Se", 0.0056, 0.6863, 0.131], ["W", 0.1726, 0.186, 0.0613], ["Se", 0.8394, 0.8527, 0.9922], ["Se", 0.8398, 0.853, 0.1296], ["W", 0.3407, 0.5199, 0.0608], ["Se", 0.0066, 0.1867, 0.992], ["Se", 0.0063, 0.1862, 0.1306], ["W", 0.5057, 0.8531, 0.0617], ["Se", 0.1732, 0.5207, 0.9927], ["Se", 0.1745, 0.5197, 0.1294], ["W", 0.5072, 0.3542, 0.0625], ["Se", 0.1734, 0.0192, 0.9924], ["Se", 0.1711, 0.0194, 0.1307], ["W", 0.6727, 0.6858, 0.0614], ["Se", 0.3406, 0.3526, 0.9925], ["Se", 0.3391, 0.3527, 0.1302], ["W", 0.84, 0.0204, 0.0611], ["Se", 0.5067, 0.6874, 0.992], ["Se", 0.5059, 0.6857, 0.13], ["W", 0.674, 0.1877, 0.0623], ["Se", 0.3386, 0.8536, 0.9936], ["Se", 0.3396, 0.8528, 0.1313], ["W", 0.839, 0.5191, 0.0624], ["Se", 0.5069, 0.1876, 0.9948], ["Se", 0.5067, 0.1869, 0.1317], ["W", 0.0063, 0.8524, 0.0613], ["Se", 0.6733, 0.5193, 0.9929], ["Se", 0.673, 0.5208, 0.1316], ["W", 0.0059, 0.3526, 0.0616], ["Se", 0.6722, 0.0204, 0.9926], ["Se", 0.6732, 0.0204, 0.1297], ["Be", 0.9009, 0.8871, 0.7705], ["O", 0.238, 0.1133, 0.5054], ["O", 0.0012, 0.0849, 0.5344], ["Be", 0.8148, 0.1317, 0.68], ["O", 0.8612, 0.066, 0.3075], ["N", 0.945, 0.5153, 0.5573], ["O", 0.6482, 0.0411, 0.8458], ["Be", 0.1309, 0.3367, 0.737], ["Be", 0.3612, 0.0595, 0.7081], ["O", 0.394, 0.8448, 0.8699], ["Be", 0.1747, 0.0645, 0.3102], ["O", 0.2562, 0.8917, 0.722], ["O", 0.285, 0.049, 0.6449], ["Be", 0.5548, 0.322, 0.7195], ["Be", 0.7833, 0.6811, 0.8276], ["N", 0.4374, 0.5972, 0.4958], ["Be", 0.638, 0.9695, 0.79], ["Be", 0.9884, 0.4093, 0.4506], ["N", 0.0922, 0.9011, 0.3427], ["Be", 0.8644, 0.9409, 0.3228], ["N", 0.6142, 0.36, 0.6557], ["O", 0.1659, 0.4088, 0.7994], ["O", 0.8594, 0.6749, 0.4124], ["O", 0.5643, 0.6726, 0.6941], ["O", 0.6429, 0.6297, 0.7984], ["Be", 0.3189, 0.7911, 0.2757], ["Be", 0.7091, 0.6029, 0.3891], ["Be", 0.7124, 0.0411, 0.3239], ["Be", 0.3283, 0.2735, 0.7535], ["Be", 0.9751, 0.8687, 0.4008], ["Be", 0.887, 0.7426, 0.4743], ["O", 0.7201, 0.0859, 0.7434], ["Be", 0.3984, 0.739, 0.824], ["O", 0.0355, 0.5076, 0.2442], ["Be", 0.6829, 0.0798, 0.4245], ["O", 0.7056, 0.0431, 0.5606], ["Be", 0.1322, 0.1965, 0.3708], ["N", 0.4461, 0.9216, 0.5124], ["Be", 0.3617, 0.4357, 0.4843], ["N", 0.2857, 0.4509, 0.2612], ["O", 0.8184, 0.8564, 0.5878], ["O", 0.6984, 0.3974, 0.4989], ["N", 0.0203, 0.1811, 0.4079], ["O", 0.3752, 0.7435, 0.4145], ["Be", 0.912, 0.5496, 0.6197], ["Be", 0.7908, 0.4925, 0.3112], ["Be", 0.5362, 0.544, 0.5288], ["N", 0.9512, 0.286, 0.4994], ["Be", 0.5007, 0.1273, 0.4038], ["O", 0.4853, 0.0459, 0.6858], ["Be", 0.7097, 0.904, 0.6032], ["O", 0.357, 0.2763, 0.5972], ["Be", 0.8183, 0.5232, 0.526], ["N", 0.2447, 0.6975, 0.7925], ["O", 0.7719, 0.9868, 0.6585], ["Be", 0.9286, 0.1905, 0.3501], ["Be", 0.7713, 0.7008, 0.5781], ["Be", 0.7037, 0.8698, 0.4018], ["O", 0.8079, 0.564, 0.8459], ["Be", 0.5067, 0.7521, 0.7223], ["Be", 0.0139, 0.3677, 0.8176], ["Be", 0.3031, 0.7879, 0.7381], ["Be", 0.5737, 0.2587, 0.8623], ["O", 0.8634, 0.9116, 0.3876], ["Be", 0.3219, 0.4672, 0.8144], ["Be", 0.2106, 0.8874, 0.6505], ["Be", 0.3084, 0.8439, 0.5485], ["Be", 0.9022, 0.7433, 0.67], ["O", 0.804, 0.6535, 0.5215], ["Be", 0.5712, 0.5061, 0.2995], ["N", 0.7972, 0.3543, 0.2983], ["N", 0.6081, 0.057, 0.2756], ["Be", 0.289, 0.5732, 0.6776], ["Be", 0.4701, 0.8706, 0.3679], ["Be", 0.698, 0.2111, 0.2751], ["N", 0.5283, 0.1487, 0.5769], ["O", 0.7523, 0.9963, 0.4496], ["Be", 0.4188, 0.6124, 0.265], ["Be", 0.5824, 0.7239, 0.3416], ["Be", 0.4768, 0.6797, 0.439], ["N", 0.5651, 0.6383, 0.2867], ["N", 0.8339, 0.7927, 0.7161], ["Be", 0.7927, 0.132, 0.5043], ["O", 0.0611, 0.3368, 0.5957], ["Be", 0.9484, 0.3871, 0.2836], ["Be", 0.2084, 0.6433, 0.4166], ["O", 0.4081, 0.6048, 0.8417], ["O", 0.4616, 0.3874, 0.5002], ["O", 0.899, 0.4506, 0.6676], ["O", 0.159, 0.78, 0.5288], ["O", 0.1776, 0.7652, 0.2614], ["O", 0.6088, 0.6928, 0.4047], ["Be", 0.7639, 0.3316, 0.4646], ["O", 0.6427, 0.4091, 0.7689], ["Be", 0.0223, 0.7941, 0.829], ["Be", 0.9433, 0.5903, 0.406], ["Be", 0.1372, 0.8542, 0.4824], ["Be", 0.8134, 0.3217, 0.3643], ["O", 0.1058, 0.6919, 0.4015], ["N", 0.9718, 0.2496, 0.7021], ["O", 0.0556, 0.7922, 0.6627], ["O", 0.1519, 0.4971, 0.7081], ["N", 0.0668, 0.1033, 0.6398], ["Be", 0.7593, 0.1899, 0.838], ["O", 0.4071, 0.2028, 0.7351], ["Be", 0.6804, 0.6896, 0.7319], ["N", 0.6117, 0.8767, 0.346], ["O", 0.472, 0.1767, 0.4601], ["Be", 0.2485, 0.7803, 0.8501], ["Be", 0.0571, 0.2462, 0.539], ["Be", 0.6626, 0.5081, 0.6308], ["Be", 0.2308, 0.508, 0.4977], ["Be", 0.889, 0.1502, 0.7615], ["O", 0.3721, 0.7359, 0.692], ["O", 0.1894, 0.2388, 0.7327], ["Be", 0.4871, 0.052, 0.3115], ["O", 0.148, 0.5003, 0.4423], ["O", 0.8193, 0.6214, 0.6281], ["Be", 0.9505, 0.7802, 0.3066], ["Be", 0.5308, 0.0944, 0.5133], ["Be", 0.6272, 0.1018, 0.7004], ["Be", 0.5486, 0.3226, 0.488], ["Be", 0.7537, 0.4273, 0.8112], ["N", 0.1975, 0.2168, 0.3148], ["O", 0.4707, 0.3559, 0.281], ["Be", 0.6569, 0.1347, 0.5944], ["N", 0.9065, 0.8376, 0.833], ["O", 0.7737, 0.1683, 0.3726], ["O", 0.2537, 0.0325, 0.2664], ["O", 0.5375, 0.3732, 0.8664], ["N", 0.5446, 0.8126, 0.7827], ["Be", 0.5072, 0.2632, 0.6077], ["Be", 0.0988, 0.8002, 0.7237], ["O", 0.5194, 0.0013, 0.4078], ["Be", 0.0792, 0.0294, 0.5005], ["O", 0.1083, 0.7557, 0.8648], ["O", 0.6813, 0.8739, 0.2321], ["Be", 0.0602, 0.1214, 0.7076], ["Be", 0.5577, 0.9112, 0.5481], ["Be", 0.4165, 0.4338, 0.6124], ["O", 0.9027, 0.2217, 0.8192], ["N", 0.3402, 0.511, 0.6316], ["Be", 0.5148, 0.6441, 0.6295], ["O", 0.0206, 0.3256, 0.3146], ["O", 0.7176, 0.2979, 0.8451], ["Be", 0.8974, 0.0393, 0.4266], ["Be", 0.8386, 0.929, 0.6956], ["Be", 0.2129, 0.4738, 0.5917], ["O", 0.9213, 0.6334, 0.2958], ["Be", 0.5052, 0.9891, 0.867], ["O", 0.8476, 0.8209, 0.2869], ["N", 0.2278, 0.5951, 0.5518], ["N", 0.2104, 0.3402, 0.504], ["Be", 0.5451, 0.3264, 0.3287], ["O", 0.5015, 0.1784, 0.346], ["N", 0.5233, 0.7903, 0.5937], ["Be", 0.9963, 0.4041, 0.6898], ["Be", 0.3009, 0.2608, 0.5305], ["O", 0.003, 0.4911, 0.8022], ["N", 0.6619, 0.4827, 0.3462], ["Be", 0.3981, 0.6661, 0.5503], ["Be", 0.0392, 0.2316, 0.6425], ["Be", 0.3305, 0.336, 0.2815], ["Be", 0.1509, 0.3325, 0.2953], ["Be", 0.0408, 0.6395, 0.2643], ["Be", 0.4202, 0.037, 0.6232], ["Be", 0.0759, 0.6503, 0.8073], ["O", 0.9304, 0.0302, 0.7483], ["Be", 0.1557, 0.54, 0.774], ["O", 0.361, 0.9019, 0.3241], ["O", 0.6872, 0.1721, 0.4765], ["Be", 0.3198, 0.0757, 0.4684], ["Be", 0.1057, 0.6303, 0.5461], ["O", 0.7299, 0.1939, 0.6519], ["Be", 0.5499, 0.4515, 0.8047], ["O", 0.3243, 0.8683, 0.6139], ["Be", 0.9752, 0.3882, 0.553], ["N", 0.0197, 0.8874, 0.4669], ["Be", 0.2127, 0.894, 0.2965], ["Be", 0.165, 0.8478, 0.3893], ["Be", 0.413, 0.8057, 0.6327], ["O", 0.4196, 0.7516, 0.2583], ["Be", 0.7019, 0.7635, 0.2623], ["O", 0.2684, 0.9322, 0.4392], ["N", 0.578, 0.5586, 0.5931], ["N", 0.8766, 0.4263, 0.417], ["Be", 0.5453, 0.6863, 0.8126], ["Be", 0.4016, 0.8943, 0.4499], ["Be", 0.5687, 0.8899, 0.2677], ["O", 0.0163, 0.7266, 0.7723], ["Be", 0.2272, 0.143, 0.629], ["O", 0.3988, 0.4024, 0.7885], ["Be", 0.7472, 0.3422, 0.6601], ["O", 0.4688, 0.1061, 0.872], ["Be", 0.0788, 0.2859, 0.4584], ["Be", 0.9556, 0.0028, 0.5905], ["H", 0.2616, 0.4386, 0.2199], ["H", 0.3177, 0.0895, 0.2391], ["H", 0.7636, 0.9607, 0.2321], ["H", 0.1233, 0.5197, 0.2355], ["H", 0.8702, 0.5777, 0.8754], ["H", 0.3819, 0.0815, 0.8871], ["H", 0.4683, 0.3657, 0.8912], ["H", 0.9079, 0.896, 0.8649]]}, "structure_after_r2scan": {"lattice_angstrom": [[11.424, 0.0, 0.0], [-5.712, 9.894, 0.0], [0.0, 0.0, 24.093]], "sites_fractional": [["W", 0.2015, 0.7549, 0.0599], ["Se", 0.8687, 0.4224, 0.9902], ["Se", 0.8703, 0.4225, 0.129], ["W", 0.3693, 0.0892, 0.061], ["Se", 0.035, 0.7552, 0.9907], ["Se", 0.0354, 0.7555, 0.1295], ["W", 0.2026, 0.2554, 0.0586], ["Se", 0.87, 0.9225, 0.9899], ["Se", 0.8696, 0.9222, 0.128], ["W", 0.3687, 0.5887, 0.0571], ["Se", 0.0359, 0.2559, 0.9895], ["Se", 0.0365, 0.2561, 0.1284], ["W", 0.536, 0.9219, 0.0596], ["Se", 0.2012, 0.5899, 0.9888], ["Se", 0.2042, 0.5885, 0.1279], ["W", 0.5372, 0.4232, 0.0596], ["Se", 0.2038, 0.0881, 0.9901], ["Se", 0.2017, 0.0901, 0.1291], ["W", 0.702, 0.7554, 0.0589], ["Se", 0.3702, 0.4209, 0.989], ["Se", 0.3696, 0.4232, 0.1272], ["W", 0.8695, 0.0893, 0.059], ["Se", 0.5367, 0.757, 0.9886], ["Se", 0.5329, 0.752, 0.1271], ["W", 0.7036, 0.2553, 0.0602], ["Se", 0.368, 0.9227, 0.992], ["Se", 0.3693, 0.9212, 0.1298], ["W", 0.8689, 0.5891, 0.0599], ["Se", 0.537, 0.2554, 0.9922], ["Se", 0.5373, 0.2568, 0.1299], ["W", 0.0365, 0.9222, 0.0596], ["Se", 0.703, 0.5891, 0.9898], ["Se", 0.7025, 0.5902, 0.1293], ["W", 0.0364, 0.4228, 0.0589], ["Se", 0.7025, 0.0893, 0.9901], ["Se", 0.7033, 0.0879, 0.1291], ["Be", 0.8953, 0.8761, 0.7722], ["O", 0.2323, 0.1002, 0.5047], ["O", 0.9985, 0.0731, 0.5362], ["Be", 0.8093, 0.1207, 0.6814], ["O", 0.8579, 0.0526, 0.3073], ["N", 0.9389, 0.5025, 0.558], ["O", 0.6397, 0.0294, 0.8471], ["Be", 0.125, 0.3243, 0.7394], ["Be", 0.356, 0.0477, 0.7081], ["O", 0.3877, 0.8321, 0.8721], ["Be", 0.1703, 0.0534, 0.3108], ["O", 0.2505, 0.8794, 0.7227], ["O", 0.2792, 0.0359, 0.6449], ["Be", 0.5489, 0.3108, 0.7202], ["Be", 0.7786, 0.6687, 0.8283], ["N", 0.4277, 0.5831, 0.4955], ["Be", 0.631, 0.9581, 0.7915], ["Be", 0.9849, 0.398, 0.4514], ["N", 0.0865, 0.8882, 0.3413], ["Be", 0.859, 0.9257, 0.3211], ["N", 0.6074, 0.3476, 0.6562], ["O", 0.1605, 0.3963, 0.802], ["O", 0.8545, 0.6613, 0.4115], ["O", 0.56, 0.6618, 0.6947], ["O", 0.6381, 0.6185, 0.7993], ["Be", 0.3154, 0.7822, 0.2731], ["Be", 0.706, 0.5884, 0.387], ["Be", 0.7083, 0.0279, 0.3228], ["Be", 0.3226, 0.2619, 0.7545], ["Be", 0.9668, 0.8524, 0.3994], ["Be", 0.8799, 0.73, 0.4737], ["O", 0.7132, 0.0748, 0.745], ["Be", 0.3935, 0.7275, 0.8253], ["O", 0.0447, 0.4972, 0.2477], ["Be", 0.677, 0.0639, 0.4243], ["O", 0.7009, 0.0346, 0.5612], ["Be", 0.1266, 0.1814, 0.3734], ["N", 0.441, 0.9098, 0.5119], ["Be", 0.3535, 0.4212, 0.4837], ["N", 0.2775, 0.4382, 0.2626], ["O", 0.8116, 0.8433, 0.5888], ["O", 0.6926, 0.3853, 0.4979], ["N", 0.0109, 0.1601, 0.4099], ["O", 0.3693, 0.7322, 0.4138], ["Be", 0.907, 0.5392, 0.6206], ["Be", 0.7892, 0.4802, 0.3084], ["Be", 0.5272, 0.53, 0.5288], ["N", 0.9457, 0.2732, 0.501], ["Be", 0.4953, 0.1152, 0.4026], ["O", 0.4796, 0.0332, 0.6859], ["Be", 0.7026, 0.8889, 0.6053], ["O", 0.349, 0.2629, 0.5975], ["Be", 0.8128, 0.5109, 0.5259], ["N", 0.2404, 0.6856, 0.7939], ["O", 0.7665, 0.9759, 0.6596], ["Be", 0.9221, 0.1738, 0.3515], ["Be", 0.7636, 0.687, 0.5782], ["Be", 0.6936, 0.8524, 0.3992], ["O", 0.8034, 0.5519, 0.8464], ["Be", 0.5027, 0.7413, 0.7229], ["Be", 0.0081, 0.3561, 0.8204], ["Be", 0.2993, 0.7771, 0.7394], ["Be", 0.5684, 0.2496, 0.8661], ["O", 0.8543, 0.8928, 0.3854], ["Be", 0.3175, 0.456, 0.8164], ["Be", 0.2051, 0.8739, 0.6508], ["Be", 0.3029, 0.8303, 0.548], ["Be", 0.896, 0.7306, 0.6708], ["O", 0.7989, 0.6414, 0.5213], ["Be", 0.5673, 0.494, 0.2968], ["N", 0.7966, 0.3421, 0.2973], ["N", 0.6044, 0.0447, 0.2741], ["Be", 0.2851, 0.5609, 0.6795], ["Be", 0.4645, 0.8581, 0.3668], ["Be", 0.6976, 0.1985, 0.2744], ["N", 0.5225, 0.1365, 0.5769], ["O", 0.7387, 0.9725, 0.4471], ["Be", 0.4128, 0.6001, 0.2631], ["Be", 0.5732, 0.7085, 0.3393], ["Be", 0.4692, 0.6666, 0.4384], ["N", 0.5594, 0.6251, 0.2838], ["N", 0.8301, 0.7823, 0.7173], ["Be", 0.7882, 0.1291, 0.5073], ["O", 0.0564, 0.325, 0.5973], ["Be", 0.9489, 0.3754, 0.2847], ["Be", 0.2034, 0.6329, 0.4168], ["O", 0.4044, 0.5939, 0.8437], ["O", 0.4543, 0.3742, 0.5], ["O", 0.8943, 0.4404, 0.669], ["O", 0.1535, 0.7679, 0.5279], ["O", 0.1747, 0.7577, 0.2587], ["O", 0.598, 0.6774, 0.4028], ["Be", 0.7577, 0.3193, 0.4635], ["O", 0.6379, 0.3979, 0.7693], ["Be", 0.0161, 0.7801, 0.8308], ["Be", 0.939, 0.5776, 0.4051], ["Be", 0.131, 0.8428, 0.4819], ["Be", 0.81, 0.3076, 0.364], ["O", 0.1006, 0.68, 0.4], ["N", 0.9653, 0.2387, 0.7042], ["O", 0.0499, 0.7768, 0.663], ["O", 0.1479, 0.4841, 0.7103], ["N", 0.0598, 0.0897, 0.6422], ["Be", 0.7517, 0.1782, 0.8398], ["O", 0.4006, 0.1907, 0.7355], ["Be", 0.6758, 0.6792, 0.7326], ["N", 0.6042, 0.8623, 0.3431], ["O", 0.4666, 0.1653, 0.4587], ["Be", 0.242, 0.7655, 0.8526], ["Be", 0.054, 0.2349, 0.5413], ["Be", 0.6565, 0.4963, 0.6314], ["Be", 0.2283, 0.4984, 0.499], ["Be", 0.8825, 0.1393, 0.7635], ["O", 0.3674, 0.7243, 0.6928], ["O", 0.1826, 0.2263, 0.735], ["Be", 0.4841, 0.041, 0.3102], ["O", 0.1439, 0.4931, 0.4447], ["O", 0.813, 0.6095, 0.6286], ["Be", 0.9463, 0.7667, 0.3036], ["Be", 0.5265, 0.082, 0.5134], ["Be", 0.6214, 0.0905, 0.7015], ["Be", 0.5422, 0.311, 0.4871], ["Be", 0.7469, 0.4149, 0.8123], ["N", 0.1972, 0.2077, 0.3179], ["O", 0.4651, 0.3429, 0.2789], ["Be", 0.6515, 0.1239, 0.5957], ["N", 0.902, 0.8256, 0.8346], ["O", 0.7681, 0.1534, 0.3723], ["O", 0.2478, 0.0237, 0.2651], ["O", 0.5337, 0.3658, 0.867], ["N", 0.5395, 0.8008, 0.7836], ["Be", 0.5006, 0.2499, 0.6084], ["Be", 0.0933, 0.7881, 0.7244], ["O", 0.5136, 0.9893, 0.4066], ["Be", 0.0729, 0.017, 0.5002], ["O", 0.1004, 0.7378, 0.8664], ["O", 0.6781, 0.864, 0.2302], ["Be", 0.0544, 0.1084, 0.7099], ["Be", 0.5537, 0.9005, 0.5478], ["Be", 0.4101, 0.4205, 0.6132], ["O", 0.8957, 0.2101, 0.8214], ["N", 0.3357, 0.4988, 0.6332], ["Be", 0.5096, 0.6318, 0.6302], ["O", 0.016, 0.3113, 0.3178], ["O", 0.7109, 0.2868, 0.8472], ["Be", 0.8852, 0.0165, 0.4263], ["Be", 0.8353, 0.9191, 0.6965], ["Be", 0.2077, 0.4632, 0.5939], ["O", 0.9196, 0.6207, 0.2931], ["Be", 0.4976, 0.978, 0.8694], ["O", 0.843, 0.8075, 0.2841], ["N", 0.2239, 0.5851, 0.5538], ["N", 0.2038, 0.3265, 0.5047], ["Be", 0.5409, 0.3141, 0.3265], ["O", 0.4968, 0.1669, 0.3446], ["N", 0.5197, 0.7795, 0.5942], ["Be", 0.991, 0.3939, 0.6921], ["Be", 0.2938, 0.247, 0.5307], ["O", 0.9982, 0.4792, 0.8031], ["N", 0.6589, 0.4705, 0.3429], ["Be", 0.3938, 0.6555, 0.5507], ["Be", 0.0339, 0.2201, 0.6446], ["Be", 0.3257, 0.3242, 0.2818], ["Be", 0.1469, 0.3203, 0.2989], ["Be", 0.0422, 0.6275, 0.2638], ["Be", 0.4145, 0.024, 0.6229], ["Be", 0.0709, 0.6386, 0.8082], ["O", 0.9242, 0.0191, 0.7502], ["Be", 0.1513, 0.5277, 0.776], ["O", 0.3574, 0.8918, 0.3221], ["O", 0.6823, 0.1595, 0.4758], ["Be", 0.3144, 0.0642, 0.4671], ["Be", 0.1003, 0.6185, 0.5467], ["O", 0.7247, 0.1835, 0.6532], ["Be", 0.5457, 0.4414, 0.8051], ["O", 0.3186, 0.8555, 0.6136], ["Be", 0.9698, 0.376, 0.5545], ["N", 0.0126, 0.875, 0.4657], ["Be", 0.2095, 0.8849, 0.295], ["Be", 0.1594, 0.8357, 0.3883], ["Be", 0.4072, 0.793, 0.6331], ["O", 0.4133, 0.7386, 0.2561], ["Be", 0.6973, 0.7516, 0.2596], ["O", 0.2626, 0.9206, 0.4382], ["N", 0.572, 0.5459, 0.5928], ["N", 0.8726, 0.4132, 0.4166], ["Be", 0.5409, 0.6751, 0.8142], ["Be", 0.3967, 0.8831, 0.4491], ["Be", 0.5644, 0.8768, 0.267], ["O", 0.0125, 0.7161, 0.7734], ["Be", 0.2207, 0.1301, 0.63], ["O", 0.3942, 0.3923, 0.7888], ["Be", 0.7421, 0.3319, 0.6614], ["O", 0.464, 0.0971, 0.877], ["Be", 0.0673, 0.2632, 0.4609], ["Be", 0.9495, 0.9899, 0.5918], ["H", 0.2478, 0.4221, 0.2219], ["H", 0.3239, 0.0919, 0.245], ["H", 0.7604, 0.9509, 0.2311], ["H", 0.1344, 0.5079, 0.2455], ["H", 0.8674, 0.565, 0.8752], ["H", 0.3754, 0.0719, 0.8906], ["H", 0.4607, 0.3577, 0.8896], ["H", 0.9016, 0.8833, 0.8664]]}, "definitions": "The barrier for holes is the channel's valence edge less the insulator's, and that for electrons is the insulator's conduction edge less the channel's. By our own rule, the glass's valence edge passes over one filled level for every 20 anions, which in oxides usually puts it 0.2 to 0.7 eV under the highest, and with nitrogen can put it further. Its conduction edge passes over up to as many empty levels that are spread over fewer than ten atoms.", "run_times": ["r²SCAN and HSE06 on the channel in our DFT code, 2 runs (3 to 12 atoms): 24 to 45 s each on 16 vCPUs (AMD EPYC, Intel Xeon).", "melt, quench and vibrations of the glass with PET-MAD, 6 runs (161 atoms): 1,662 to 3,516 s each on 4 vCPUs (AMD EPYC, Intel Xeon).", "r²SCAN relaxation of the glass in our DFT code, 6 runs (161 atoms): 75 to 212 s each on 16 vCPUs (AMD EPYC).", "levels of the glass in our DFT code, once with HSE06 and twice with dielectric-dependent PBE0, 6 runs (161 atoms): 147 to 275 s each on 16 vCPUs (AMD EPYC).", "melt and quench of the film with PET-MAD, 16 runs (204 atoms): 2,471 to 4,709 s each on 4 vCPUs (AMD EPYC, Intel Xeon).", "relaxation of the sheet on the film with PET-MAD and D3, 16 runs (240 atoms): 630 to 1,949 s each on 4 vCPUs (AMD EPYC, Intel Xeon).", "r²SCAN+rVV10 relaxation of the stack in our DFT code, 16 runs (240 atoms): 73 to 220 s each on 16 vCPUs (AMD EPYC, Intel Xeon)."]}